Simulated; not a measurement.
{"formula": "La2Sb", "space_group": "I4/mmm", "property": "orbital make-up of the electronic states", "method": {"name": "r²SCAN+rVV10, with Löwdin's projections of the states", "program": "our DFT code", "known_error": "In our tests on 61 crystals, our DFT code and VASP agreed within 0.05 eV on a centre and 1 point on a share nine times in ten, but another choice of orbitals often changes a share by 10 to 60% of itself, and typically moves a centre by 0.1 eV, or by 0.3 for an early metal's d and 0.7 for a metal's p."}, "notes": ["Our DFT code projects the states on free atoms' orbitals, made orthogonal by Löwdin's method, and our own script averages over energy, so counts and shares are approximate.", "A shell's centre is the mean energy of the middle 80% of its filled states, over all its element's atoms, and its marks are the means around their 10% and 90% points. Its count includes its share of the bonds, so a formally empty shell has one too.", "Energies are from the Fermi level, and states are counted down to −12 eV, or −17 for La 5d, Sb 5s and Sb 5p. A shell may have gaps between its marks, so its centre is a mean and needn't be a level. Weight in a distant band can pull a mark far out, and the centre too.", "Densities of states are of both spins, and are converged to about 5%, except beside narrow peaks and in dips. Those at the Fermi level are averaged over about 0.1 eV, so beside a steep edge they take in its tail.", "The rest of the states lies in shells that aren't named, such as most elements' outer s, or in no orbital, as between the atoms. Most metals' empty p shells aren't projected on, so their neighbours' counts and shares take in part of that weight.", "The d shell of La is wide enough to take in part of the neighbours' states, so its weight in the filled states and at the Fermi level can be too high.", "The f shell of La is empty in the free atom, so its count is mixed in from other states, and its weight in the filled states and at the Fermi level depends much on the projection.", "These states are calculated without spin–orbit coupling, which would split Sb 5p."], "caution": "The crystal's structure or ground state is in some doubt; see the notes after the results.", "structure": {"cell": {"a": 4.603, "c": 18.4}, "sites": [["La", "4c", 0, 0.5, 0], ["La", "4e", 0, 0, 0.1813], ["Sb", "4e", 0, 0, 0.3636]], "relaxed_in": "r²SCAN+rVV10", "starting_structure": "a measured one from the Crystallography Open Database"}, "values": {"filled_shells": {"La 5d": {"electrons_per_atom": 2.3, "centre_eV": -1.61, "lower_mark_eV": null, "upper_mark_eV": -0.2}, "La 4f": {"electrons_per_atom": 0.1, "centre_eV": -1.36, "lower_mark_eV": -3.6, "upper_mark_eV": -0.2}, "Sb 5s": {"electrons_per_atom": 1.5, "centre_eV": -9.31, "lower_mark_eV": -9.6, "upper_mark_eV": -9.1}, "Sb 5p": {"electrons_per_atom": 3.6, "centre_eV": -2.6, "lower_mark_eV": -3.5, "upper_mark_eV": -1.8}}, "states_at_the_fermi_level_per_eV_per_atom": 0.91, "mean_states_per_eV_per_atom_in_ranges_from_the_fermi_level": {"−1.5 to 0 eV": 0.63, "−0.3 to 0 eV": 0.85, "0 to 0.3 eV": 1.03, "0 to 1.5 eV": 1.18}, "shares_at_the_fermi_level_percent": {"La 5d": 81, "La 4f": 7, "Sb 5p": 3, "the rest": 8}, "states_at_the_fermi_level_per_eV_per_atom_of_its_element": {"La 5d": 1.1, "La 4f": 0.096, "Sb 5s": 0.008, "Sb 5p": 0.083}}, "ground_state": {"method": "r²SCAN+rVV10", "program": "our DFT code", "energy_above_hull_meV_per_atom": 0, "magnetic_order": "ferromagnetic", "kind_of_order_is_decided_in_this_method": false}, "notes_on_the_results": {"notes": ["Part of La 5d lies far down, among the s bands, which pull its lower mark down to −5.3 eV, so that isn't given as a value.", "Within 1.5 eV of the Fermi level the density of states, per eV and atom and averaged over about 0.1 eV, is highest (2.99) at the upper end of that range. Within 1.5 eV of the Fermi level it is lowest (0.27) at −1.40 eV.", "The remaining notes are on the crystal's structure and ground state.", "The magnetic order is undecided, since the lowest states are too close to rank with confidence. DFT often gives a metal weak moments that the real one lacks, so this one's may not be real."]}, "run_times": {"this_property": ["Our DFT code, r²SCAN+rVV10 single point with density of states (6 atoms, 8×8×8 k-mesh, 15×15×15 k-mesh for the density of states, spin-polarised): 73 s on 16 vCPUs (AMD EPYC)."]}}